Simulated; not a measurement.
{"formula": "BaNiS2", "space_group": "P4/nmm", "property": "a calculation that gave no result", "of": {"calculation": "the vibrations' shifts with pressure"}, "method": {"name": "the vibrations' shifts with pressure, for the crystal as relaxed in r²SCAN", "program": "dft"}, "notes": ["The remaining notes are on the crystal's structure and ground state.", "Without a U, r²SCAN can turn an insulating sulfide or selenide with moments into a metal, as r²SCAN did GaV₄S₈ in our tests, though most such metals had no gap in HSE06 either.", "r²SCAN can give a metal moments that are too large, or that the real one lacks, and can choose the wrong order."], "caution": "Some of these results are doubtful; see the notes after them.", "structure": {"origin_choice": 2, "cell": {"a": 4.489, "c": 8.887}, "sites": [["Ba", "2c", 0.25, 0.25, 0.3044], ["Ni", "2c", 0.25, 0.25, 0.9168], ["S", "2a", 0.75, 0.25, 0], ["S", "2c", 0.25, 0.25, 0.6579]], "relaxed_in": "r²SCAN", "starting_structure": "a measured one from the Crystallography Open Database"}, "ground_state": {"method": "r²SCAN", "program": "dft", "energy_above_hull_meV_per_atom": 22, "magnetic_order": "antiferromagnetic"}, "notes_on_the_results": {"notes": ["No shifts with pressure are given, since the cell's shape doesn't follow smoothly.", "The remaining notes are on the crystal's structure and ground state.", "In its magnetic order, a distortion strains the crystal by up to 0.3%, which is averaged out in the structure that is given."]}, "run_times": {"this_calculation": ["r²SCAN relaxation in a fixed cell, 8 runs (16 atoms, 240 k-points, spin-polarised): from 16 s (2 steps) to 50 s (4 steps) on 16 vCPUs (AMD EPYC), summing to 4.3 min."]}}